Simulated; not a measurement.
{"formula": "Sm4Si2O7S3", "space_group": "I4_1/amd", "property": "Bader charges", "method": {"name": "r²SCAN, with Bader's analysis of the density", "program": "our DFT code", "known_error": "In our tests on ten compounds of lanthanides with 4f in the core, our DFT code's charge on the lanthanide was 0.03 to 0.08 e higher than VASP's, and no other element's differed by more."}, "notes": ["Sites are numbered by element in the order of the structure's list, and are given only where an element's atoms differ by 0.05 e or more.", "A Bader charge is not an oxidation state: in a salt it's usually smaller, and in an alloy it also counts how the atoms share the space.", "Our own script averages the atoms' charges, and gives any maximum of the density on a bond between two like atoms of a non-metal or metalloid to those atoms.", "The remaining notes are on the crystal's structure and ground state.", "Sm is calculated as trivalent, with its 4f electrons held in the core, so their moment and levels are left out. Its PAW file is pslibrary's, regenerated with an added f projector that was set by agreement with VASP.", "Sm's empty 4f level may really lie below the conduction band, and narrow the gap.", "The gap in r²SCAN is usually too narrow, unless a real 4f level lies inside it."], "structure": {"origin_choice": 2, "cell": {"a": 11.843, "c": 13.957}, "sites": [["Sm", "16g", 0.1717, 0.4217, 0.875], ["Sm", "16h", 0, 0.0129, 0.3418], ["Si", "16h", 0, 0.1253, 0.097], ["O", "8e", 0, 0.25, 0.1465], ["O", "16h", 0, 0.0208, 0.174], ["O", "32i", 0.1202, 0.1091, 0.0427], ["S", "4a", 0, 0.75, 0.125], ["S", "4b", 0, 0.25, 0.375], ["S", "16f", 0.3521, 0, 0]], "relaxed_in": "r²SCAN", "starting_structure": "a measured one from the Crystallography Open Database"}, "values": {"mean_charges_e": {"Sm": 2.14, "Si": 3.31, "O": -1.61, "S": -1.32}, "charges_of_unlike_sites_e": {"O1": -1.71, "O2": -1.58, "O3": -1.59}, "mean_basin_volumes_Å3": {"Sm": 15.8, "Si": 2.8, "O": 13.5, "S": 27.1}}, "ground_state": {"method": "r²SCAN", "program": "our DFT code", "energy_above_hull_meV_per_atom": 0, "magnetic_order_without_4f_moments": "none"}, "run_times": {"this_property": ["Our DFT code, r²SCAN single point with Bader charges (64 atoms, 75 k-points): 65 s on 16 vCPUs (AMD EPYC)."]}}